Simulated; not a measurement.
{"material": "amorphous SiO₂/largely crystalline HfO₂ with an oxide layer of 75% Sc and 25% Ba", "family": "dipole layers between amorphous silica and largely crystalline hafnia", "design": {"dopant": "Ba", "codopant": "Sc", "share": 75}, "added_cations_1e14_per_cm2": {"Ba": 1.81, "Sc": 5.44}, "method": "Learned potentials made this structure. NEP89 quenched the two films, and PET-MAD relaxed them, and then, with every mass set to 25 u, melted the middle of the stack at 5000 K, held it at 3200 K for 4.5 ps, cooled it to 1400 K in 9 ps and then to 100 K, and relaxed it. r²SCAN at 500 eV (PAW, Γ point, dipole correction) then relaxed it for up to 12 steps, towards 0.12 eV/Å. Atoms tagged 0 stayed where the potentials put them, and those tagged 2 moved as one body. The undoped stacks' and crystalline oxides' values were calculated beforehand in the DFT code, with the same PAW files. A threshold shift is the vacuum step of a blank, which is the same stack with a layer of HfO₂, less this stack's.", "check_against_measurements": "This method missed its check: for six elements, differences between mean shifts were 0.32 V off, where 0.25 was allowed and predicting no change gives 0.44. That supports a large change's direction, and not its size. The other quantities are unchecked. No measured shift was compared for Ba. Measured with Sc alone, in other stacks: −0.05 V for a whole film of its oxide, with fixed charge taken out (Adachi et al., ECS Transactions 11(4), 157, 2007).", "limits": "There is no silicon channel, gate metal or fixed charge, and the layer was put at the interface by hand. The potentials have no explicit long-range electrostatics. PET-MAD's energies favour large dipoles more than r²SCAN's do, so it probably exaggerates differences between layers. The slab's free faces can set its gap. The melt's height is fixed by an assumed volume for each oxide, which the added thickness mostly repeats.", "note": "This is one small glass. Its step scatters from glass to glass by 0.6 to 1.2 V, depending on the layer, so only the mean of many is a prediction. A state's shares are as the DFT code divides it among the atoms, and another division would give other shares.", "zero_of_the_shifts": "The blank only adds HfO₂ to HfO₂, which should shift nothing, yet its vacuum step lies 0.26 ± 0.05 V from that of the stack with no layer, for an unknown cause. So the zero of these shifts is unsure by about that much, and those from the blank were mostly more negative than the measured ones.", "threshold_shift_of_all_cells_V": {"mean": -0.555, "standard_error": 0.081, "cells": 128, "mean_from_the_stack_with_no_layer": -0.291}, "r2SCAN": {"vacuum_step_hafnia_less_silica_eV": -0.329, "slab_gap_eV": 3.836, "highest_filled_state_shares": {"O": 0.94, "Si": 0.01, "Hf": 0.02, "Sc": 0.03, "Ba": 0.0}, "lowest_empty_state_shares": {"O": 0.66, "Si": 0.31, "Hf": 0.0, "Sc": 0.0, "Ba": 0.02}, "threshold_shift_V": -0.647, "largest_force_left_eV_per_angstrom": 0.081, "dopants": {"Ba": {"effective_coordination_number": 4.94, "oxygen_bond_angstrom": 2.72, "share_of_its_oxygens_on_Si": 0.5, "share_of_its_oxygens_on_Hf": 0.5}, "Sc": {"effective_coordination_number": 5.28, "oxygen_bond_angstrom": 2.098, "share_of_its_oxygens_on_Si": 0.28, "share_of_its_oxygens_on_Hf": 0.8}}, "Si_O_Si_bridges": 42, "oxygens_on_one_Si": 12, "O_O_bonds": 0}, "structure_from_the_learned_potentials": {"cell_angstrom": [10.5, 10.5, 29.0], "elements": "O O O O O O Si O Si Si Si O O O O O Si Si Si O O O O O O Si Si Si O O O Si O O O O Si O O O O Si O O O O Si Si O O Si Si O O Si O O O O O Si Si Si Si O O O Si O O O Si O O Hf O O Hf O Hf O O O Hf O Hf O O O O Hf O Hf Hf Hf Hf O O O O O O Hf O O O Hf O Hf O O O O Hf O O Hf Hf O O O Hf O O Hf O Hf O O O Hf Hf O O O Hf Hf O O O O Hf O O Sc O O Sc Sc O Sc O O O O O Sc O O O Ba Ba Sc", "tags": "1011100110110100010100100110001000010111100100001000111100111110010101012111221222212211122121112112112221111211222212122112211221112212211122211111111111111111111", "positions_angstrom": [[8.117, 2.703, 9.835], [5.072, 6.774, 6.461], [7.545, 5.591, 9.666], [6.292, 6.485, 14.562], [10.178, 6.091, 12.237], [7.881, 7.636, 6.124], [1.552, 8.604, 6.466], [7.074, 8.052, 10.796], [4.428, 4.899, 9.626], [4.148, 9.952, 6.299], [7.582, 9.596, 11.08], [1.025, 8.284, 11.941], [2.979, 3.093, 6.368], [4.896, 2.258, 12.291], [3.766, 5.393, 8.191], [9.77, 1.144, 8.556], [4.413, 2.364, 6.6], [5.532, 5.055, 14.782], [8.202, 1.289, 8.959], [5.522, 3.648, 9.886], [1.189, 4.68, 7.95], [5.832, 3.13, 6.292], [0.725, 0.34, 12.504], [2.469, 7.542, 7.331], [9.342, 5.638, 5.403], [1.002, 6.71, 11.582], [4.502, 2.679, 10.826], [9.357, 4.074, 5.849], [6.7, 7.83, 8.315], [0.802, 9.751, 7.33], [1.035, 6.546, 9.945], [0.252, 5.694, 8.811], [4.373, 0.968, 5.751], [9.897, 6.681, 7.811], [2.63, 5.498, 5.868], [8.362, 4.355, 11.89], [3.447, 0.871, 8.753], [6.634, 3.871, 14.983], [0.665, 9.991, 9.984], [10.455, 3.632, 13.331], [2.29, 5.892, 12.166], [7.42, 2.819, 6.572], [1.883, 1.278, 8.57], [5.143, 6.303, 10.084], [0.444, 3.66, 5.762], [4.423, 2.023, 8.188], [1.805, 4.212, 6.493], [0.62, 0.262, 8.569], [6.582, 10.388, 12.01], [3.784, 10.035, 7.891], [9.432, 7.019, 6.27], [6.34, 7.835, 6.738], [3.342, 3.943, 10.525], [9.888, 4.607, 9.705], [6.624, 6.944, 9.72], [2.029, 4.942, 14.707], [8.34, 2.939, 5.163], [7.462, 1.465, 7.505], [6.191, 2.99, 17.48], [3.76, 1.227, 10.32], [6.528, 2.498, 15.91], [9.432, 4.88, 13.059], [3.017, 5.64, 13.602], [3.541, 6.37, 6.916], [8.438, 3.956, 7.248], [7.667, 10.466, 9.666], [2.795, 9.296, 5.594], [8.363, 4.298, 10.254], [5.598, 9.187, 6.174], [9.125, 9.444, 11.586], [0.24, 7.899, 5.727], [0.236, 9.668, 11.55], [7.781, 3.122, 21.818], [9.254, 3.232, 18.293], [2.316, 6.468, 19.752], [8.527, 6.47, 17.919], [7.78, 10.123, 21.819], [3.942, 1.368, 22.316], [9.029, 1.313, 20.128], [1.276, 6.617, 23.411], [7.824, 1.37, 23.776], [10.308, 6.619, 22.017], [10.308, 3.119, 22.019], [7.735, 3.091, 19.694], [2.571, 4.868, 23.787], [1.277, 3.117, 23.411], [0.565, 7.007, 18.982], [3.768, 10.303, 18.186], [8.888, 10.26, 17.973], [7.824, 4.869, 23.774], [6.531, 3.116, 23.405], [3.255, 8.335, 19.95], [9.194, 4.868, 22.303], [2.506, 3.134, 19.771], [4.898, 4.76, 18.18], [7.645, 10.154, 19.655], [0.13, 1.367, 23.831], [3.741, 4.875, 20.206], [1.04, 7.895, 16.358], [5.384, 1.366, 23.837], [6.493, 1.493, 19.844], [3.277, 7.064, 14.336], [1.277, 10.116, 23.411], [0.13, 4.869, 23.833], [2.53, 6.621, 21.83], [3.967, 9.816, 13.898], [10.1, 5.174, 18.549], [8.869, 4.987, 20.222], [2.39, 6.532, 16.224], [10.307, 10.117, 22.02], [3.816, 8.102, 16.55], [3.686, 1.367, 20.227], [5.055, 10.117, 22.024], [6.531, 6.616, 23.404], [2.571, 1.371, 23.788], [5.384, 8.366, 23.836], [5.092, 8.59, 18.085], [9.194, 1.368, 22.304], [1.233, 1.635, 19.426], [2.529, 3.122, 21.828], [7.782, 6.621, 21.818], [7.352, 6.715, 19.684], [0.603, 5.113, 16.824], [2.572, 8.37, 23.785], [3.943, 8.367, 22.314], [8.818, 8.371, 20.071], [5.395, 0.56, 13.536], [5.384, 4.867, 23.836], [7.823, 8.369, 23.773], [8.983, 8.513, 15.966], [2.408, 10.259, 19.59], [10.22, 1.339, 18.114], [0.13, 8.366, 23.833], [5.055, 3.117, 22.024], [6.47, 4.638, 19.554], [6.531, 10.116, 23.406], [9.195, 8.367, 22.303], [0.446, 2.007, 16.365], [6.298, 10.317, 17.938], [6.321, 8.565, 19.843], [5.055, 6.616, 22.022], [3.942, 4.867, 22.315], [2.529, 10.123, 21.829], [3.079, 5.924, 18.015], [7.983, 6.862, 15.835], [6.444, 8.155, 16.597], [5.284, 1.671, 15.257], [5.06, 8.242, 14.918], [0.341, 3.803, 15.369], [0.889, 9.952, 18.303], [7.55, 9.991, 16.244], [7.814, 1.535, 15.939], [4.446, 4.861, 13.54], [6.474, 9.715, 14.583], [4.688, 5.147, 16.175], [9.062, 5.374, 14.562], [5.019, 1.414, 18.484], [1.157, 4.633, 19.742], [5.595, 6.647, 18.564], [3.707, 3.06, 18.21], [1.038, 2.563, 11.292], [1.666, 10.022, 14.978], [10.129, 8.424, 17.77]]}, "structure_after_r2SCAN": {"cell_angstrom": [10.5, 10.5, 29.0], "elements": "O O O O O O Si O Si Si Si O O O O O Si Si Si O O O O O O Si Si Si O O O Si O O O O Si O O O O Si O O O O Si Si O O Si Si O O Si O O O O O Si Si Si Si O O O Si O O O Si O O Hf O O Hf O Hf O O O Hf O Hf O O O O Hf O Hf Hf Hf Hf O O O O O O Hf O O O Hf O Hf O O O O Hf O O Hf Hf O O O Hf O O Hf O Hf O O O Hf Hf O O O Hf Hf O O O O Hf O O Sc O O Sc Sc O Sc O O O O O Sc O O O Ba Ba Sc", "tags": "1011100110110100010100100110001000010111100100001000111100111110010101012111221222212211122121112112112221111211222212122112211221112212211122211111111111111111111", "positions_angstrom": [[8.111, 2.702, 9.827], [5.072, 6.774, 6.461], [7.547, 5.604, 9.59], [6.404, 6.677, 14.189], [10.187, 6.143, 12.074], [7.881, 7.636, 6.124], [1.552, 8.604, 6.466], [7.103, 8.065, 10.792], [4.438, 4.934, 9.616], [4.148, 9.952, 6.299], [7.586, 9.628, 11.019], [1.013, 8.349, 11.91], [2.979, 3.093, 6.368], [4.942, 2.411, 12.225], [3.766, 5.393, 8.191], [9.77, 1.144, 8.556], [4.413, 2.364, 6.6], [5.658, 5.248, 14.427], [8.202, 1.289, 8.959], [5.532, 3.681, 9.808], [1.189, 4.68, 7.95], [5.832, 3.13, 6.292], [0.727, 0.431, 12.476], [2.469, 7.542, 7.331], [9.342, 5.638, 5.403], [1.011, 6.804, 11.474], [4.511, 2.721, 10.752], [9.357, 4.074, 5.849], [6.7, 7.83, 8.315], [0.802, 9.751, 7.33], [1.019, 6.645, 9.846], [0.252, 5.694, 8.811], [4.373, 0.968, 5.751], [9.897, 6.681, 7.811], [2.63, 5.498, 5.868], [8.304, 4.434, 11.83], [3.447, 0.871, 8.753], [6.709, 4.016, 14.594], [0.65, 10.012, 9.985], [10.437, 3.732, 13.181], [2.345, 5.997, 11.922], [7.42, 2.819, 6.572], [1.883, 1.278, 8.57], [5.153, 6.33, 10.084], [0.444, 3.66, 5.762], [4.423, 2.023, 8.188], [1.805, 4.212, 6.493], [0.62, 0.262, 8.569], [6.523, 10.528, 11.759], [3.784, 10.035, 7.891], [9.432, 7.019, 6.27], [6.34, 7.835, 6.738], [3.349, 3.963, 10.474], [9.889, 4.602, 9.687], [6.636, 6.958, 9.72], [2.144, 5.075, 14.42], [8.34, 2.939, 5.163], [7.462, 1.465, 7.505], [6.402, 3.307, 17.188], [3.776, 1.248, 10.312], [6.694, 2.737, 15.636], [9.418, 4.982, 12.934], [3.127, 5.776, 13.327], [3.541, 6.37, 6.916], [8.438, 3.956, 7.248], [7.729, 10.401, 9.562], [2.795, 9.296, 5.594], [8.346, 4.314, 10.208], [5.598, 9.187, 6.174], [9.104, 9.527, 11.607], [0.24, 7.899, 5.727], [0.224, 9.735, 11.566], [7.794, 3.42, 21.395], [9.323, 3.531, 17.866], [2.365, 6.764, 19.342], [8.576, 6.752, 17.54], [7.794, 10.422, 21.396], [3.955, 1.667, 21.892], [9.054, 1.63, 19.703], [1.29, 6.916, 22.987], [7.838, 1.669, 23.352], [10.322, 6.918, 21.593], [10.321, 3.418, 21.595], [7.745, 3.391, 19.234], [2.585, 5.166, 23.363], [1.29, 3.416, 22.988], [0.607, 7.296, 18.626], [3.767, 10.616, 17.724], [8.928, 10.525, 17.617], [7.837, 5.168, 23.35], [6.545, 3.415, 22.982], [3.322, 8.64, 19.514], [9.208, 5.167, 21.88], [2.562, 3.423, 19.353], [4.963, 5.065, 17.833], [7.648, 10.452, 19.262], [0.144, 1.666, 23.408], [3.782, 5.158, 19.789], [1.063, 8.147, 16.009], [5.398, 1.665, 23.413], [6.515, 1.783, 19.433], [3.372, 7.221, 14.011], [1.291, 10.415, 22.988], [0.143, 5.168, 23.409], [2.544, 6.92, 21.406], [4.057, 10.028, 13.698], [10.153, 5.462, 18.187], [8.899, 5.27, 19.806], [2.386, 6.78, 15.863], [10.32, 10.416, 21.596], [3.837, 8.357, 16.193], [3.737, 1.658, 19.79], [5.068, 10.416, 21.6], [6.544, 6.915, 22.981], [2.585, 1.67, 23.364], [5.397, 8.665, 23.413], [5.107, 8.878, 17.721], [9.208, 1.667, 21.88], [1.277, 1.919, 19.063], [2.543, 3.421, 21.405], [7.795, 6.92, 21.395], [7.383, 7.011, 19.296], [0.716, 5.394, 16.495], [2.585, 8.669, 23.362], [3.957, 8.666, 21.89], [8.861, 8.661, 19.646], [5.489, 0.739, 13.38], [5.397, 5.166, 23.413], [7.837, 8.668, 23.35], [9.031, 8.777, 15.646], [2.456, 10.567, 19.18], [10.242, 1.608, 17.794], [0.143, 8.665, 23.41], [5.068, 3.416, 21.6], [6.503, 4.96, 19.219], [6.545, 10.415, 22.982], [9.208, 8.666, 21.88], [0.623, 2.219, 16.091], [6.33, 10.588, 17.554], [6.351, 8.866, 19.467], [5.069, 6.915, 21.598], [3.955, 5.166, 21.892], [2.543, 10.422, 21.406], [3.14, 6.196, 17.618], [8.036, 7.128, 15.514], [6.48, 8.392, 16.266], [5.428, 1.794, 15.193], [5.127, 8.403, 14.596], [0.444, 3.986, 15.155], [0.936, 10.24, 17.905], [7.624, 10.242, 15.903], [8.002, 1.808, 15.607], [4.564, 5.033, 13.2], [6.616, 9.847, 14.239], [4.852, 5.38, 15.826], [9.099, 5.54, 14.411], [5.062, 1.698, 18.026], [1.214, 4.921, 19.346], [5.608, 6.95, 18.221], [3.787, 3.352, 17.791], [1.022, 2.598, 11.219], [1.891, 10.374, 15.039], [10.137, 8.699, 17.444]]}, "run_times": ["melt and quench of 2 cells with the learned potential PET-MAD, 64 runs (163 atoms): 2,089 to 5,390 s each on 4 vCPUs (AMD EPYC, Intel Xeon).", "r²SCAN relaxation, 128 runs (163 atoms): 116 to 1,160 s each on 16 vCPUs (AMD EPYC, Intel Xeon).", "HSE06 single point, 4 runs (163 atoms): 442 to 1,558 s each on 16 vCPUs (AMD EPYC, Intel Xeon)."]}